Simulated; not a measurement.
{"formula": "SrTiSi2O7", "space_group": "Cmcm", "property": "lattice thermal conductivity", "of": {"temperature_K": 600}, "method": {"name": "the phonons' Boltzmann equation with three-phonon, four-phonon and isotope scattering, and wave-like tunnelling between branches, on forces from r²SCAN", "program": "The DFT code, phono3py 4.13 and FourPhonon 1.3, with our own scripts for the force constants", "known_error": "In our test of r²SCAN near 300 K on 7 crystals with such strongly damped phonons, it was typically a factor of 1.4 from the measured value, and mostly too low."}, "notes": ["The crystal is taken as perfectly ordered, and any mixing of its elements on one kind of site, as in a solid solution, would usually lower the conductivity, and greatly if their masses differ widely.", "The conductivity is a mean over directions, for the perfect lattice as it is at 0 K, whether or not that survives to this temperature.", "The force constants were fitted to the forces in 64 randomly displaced supercells, with Born charges found by perturbation theory with r²SCAN.", "The strongest bonds set the cubic forces' share, which says little of a loosely held atom.", "The carriers' medians are weighted by the heat that each mode carries, and that of the free path needn't be the product of the other two. These medians follow whichever modes still carry the heat, so more scattering can raise them.", "The carriers' speed along a direction is only its part that way, and the figures that name no direction are of the mean.", "Branches are counted from the lowest at each wavevector.", "The phonons' mesh has 378 wavevectors, and a listed mode's share of the heat is that of all its equivalent wavevectors together. The modes nearest Γ also stand for the longer waves that the mesh misses, so their shares, and those of the lowest frequencies, depend on the mesh. The four-phonon rates are sampled at random, so the lifetime and share of a mode that is scattered mostly that way can be far off.", "Tunnelling between branches is in the conductivity, and is left out of the shares of the heat and of the medians.", "The grains' walls are taken to scatter every phonon. The values by axis within one grain have the bulk crystal's tunnelling.", "An element's sites are numbered in the order in which the structure lists them.", "Wavevectors q are in the reciprocal axes of the conventional cell. After ≡ comes the shortest equivalent one.", "The remaining notes are on the crystal's structure and ground state.", "In a wide-gap oxide of Ti, V, Nb, Ta, Mo or W, the gap in r²SCAN is typically 0 to 15% below the measured edge of absorption, by our tests."], "caution": "Some of these results are doubtful; see the notes after them.", "structure": {"cell": {"a": 5.352, "b": 14.462, "c": 7.083}, "sites": [["Sr", "4c", 0, 0.3011, 0.25], ["Ti", "4c", 0, 0.6085, 0.25], ["Si", "8f", 0, 0.1092, 0.5251], ["O", "4a", 0, 0, 0], ["O", "4c", 0, 0.4934, 0.25], ["O", "4c", 0, 0.8606, 0.25], ["O", "16h", 0.25, 0.154, 0.0622]], "relaxed_in": "r²SCAN", "starting_structure": "a calculated one from the Materials Project"}, "values": {"conductivity_W_per_m_K": 2.5, "conductivity_by_axis_W_per_m_K": {"a": 3.0, "b": 1.4, "c": 3.2}, "isotopically_pure_conductivity_W_per_m_K": 2.5, "conductivity_in_100_nm_grains_W_per_m_K": 2.4, "conductivity_by_axis_within_one_100_nm_grain_W_per_m_K": {"a": 2.8, "b": 1.3, "c": 3.0}, "frequency_below_which_heat_is_carried_in_100_nm_grains_cm-1": {"50%": 139, "90%": 518}, "percent_of_heat_by_the_lowest_three_branches_in_100_nm_grains": 41, "lattice_thermal_diffusivity_mm2_per_s": 0.87, "isochoric_heat_capacity_MJ_per_m3_K": 2.91, "heat_carriers": {"median_free_path_nm": 1.7, "median_speed_km_per_s": 3.1, "median_lifetime_ps": 0.63, "percent_of_heat_capacity_that_carries_half_the_heat": 3.5}, "heat_carriers_along_the_best_direction": {"median_speed_km_per_s": 2.7, "median_lifetime_ps": 0.47, "percent_of_heat_capacity_that_carries_half_the_heat": 2.8}, "heat_carriers_along_the_worst_direction": {"median_speed_km_per_s": 2.7, "median_lifetime_ps": 2.5, "percent_of_heat_capacity_that_carries_half_the_heat": 0.21}, "frequency_below_which_heat_is_carried_cm-1": {"50%": 111, "90%": 498}, "percent_of_heat_by_frequency_cm-1": {"0 to 100": 48, "100 to 200": 13, "200 to 300": 10, "300 to 400": 12, "400 to 500": 7, "500 to 600": 2, "600 to 700": 2, "700 to 800": 2, "over 800": 4}, "percent_of_heat_by_branch": {"1": 14, "2": 17, "3": 15, "4": 2, "5": 1, "6": 1, "7 to 66": 50}, "modes_that_carry_the_most_heat": [{"branch": 3, "at": "q = (1/9, 0, 0)", "equivalent_wavevectors": 2, "frequency_cm-1": 55, "speed_km_per_s": 7.2, "lifetime_ps": 6.2, "percent_of_heat": 2.7}, {"branch": 3, "at": "q = (0, 0, 1/7)", "equivalent_wavevectors": 2, "frequency_cm-1": 58, "speed_km_per_s": 7.8, "lifetime_ps": 5.2, "percent_of_heat": 2.6}, {"branch": 3, "at": "q = (0, 1/3, 0)", "equivalent_wavevectors": 2, "frequency_cm-1": 49, "speed_km_per_s": 6.2, "lifetime_ps": 5.6, "percent_of_heat": 2.0}, {"branch": 2, "at": "q = (1/9, 1/3, 1/7)", "equivalent_wavevectors": 8, "frequency_cm-1": 52, "speed_km_per_s": 4.2, "lifetime_ps": 4.2, "percent_of_heat": 2.0}, {"branch": 2, "at": "q = (1/9, 0, 1/7)", "equivalent_wavevectors": 4, "frequency_cm-1": 48, "speed_km_per_s": 4.4, "lifetime_ps": 6.8, "percent_of_heat": 1.9}, {"branch": 3, "at": "q = (0, 1/3, 1/7)", "equivalent_wavevectors": 4, "frequency_cm-1": 65, "speed_km_per_s": 6.4, "lifetime_ps": 3.1, "percent_of_heat": 1.9}, {"branch": 1, "at": "q = (1/9, 1/3, 1/7)", "equivalent_wavevectors": 8, "frequency_cm-1": 48, "speed_km_per_s": 4.1, "lifetime_ps": 3.9, "percent_of_heat": 1.8}, {"branch": 2, "at": "q = (0, 0, 1/7)", "equivalent_wavevectors": 2, "frequency_cm-1": 31, "speed_km_per_s": 4.5, "lifetime_ps": 9.7, "percent_of_heat": 1.6}], "heat_capacity_weighted_anharmonic_linewidth_percent_of_frequency": 5.8, "that_linewidth_without_four_phonon_scattering_percent": 3.8, "cubic_forces_at_classical_thermal_displacements_percent_of_harmonic": 19, "four_phonon_percent_of_heat_carrying_phonons_scattering": 25, "tunnelling_percent_of_conductivity": 33}, "ground_state": {"method": "r²SCAN", "program": "dft", "energy_above_hull_meV_per_atom": 13, "magnetic_order": "none"}, "notes_on_the_results": {"notes": ["The conductivity would be 31% higher without four-phonon scattering, and unchanged in the relaxation-time approximation.", "Our own correction for the longest sound waves, which phono3py's mesh samples poorly, gives 7% of the conductivity.", "Tunnelling isn't calculated again for the mean values without four-phonon scattering, with one isotope of each element and in grains, but is held at 0.84 W/(m K).", "By the fitted force constants, the lowest optical mode at Γ is 72 cm⁻¹, moving the atoms mostly along a, with 36% of its kinetic energy on O (29% on O4), 32% on Sr, 16% on Si and 15% on Ti; and the lowest mode of the waves that double the cell, at the zone-boundary point q = (1, 0, 0) ≡ (0, 1, 0), is 46 cm⁻¹, moving the atoms mostly along a, with 39% of its kinetic energy on O (25% on O4), 23% on Sr, 21% on Si and 16% on Ti. But a separate calculation by frozen waves gave 35 cm⁻¹ for the lowest mode of the waves that double the cell. So at least one of the two calculations is off there, and the conductivity may be too.", "At 600 K its phonons are strongly damped. Heat then also shifts their frequencies, which is left out, and can change the value by a third or more.", "A separate calculation of its harmonic spectrum, by frozen waves, found no imaginary mode at its own wavevectors."]}, "run_times": {"this_property": ["Drawing of randomly displaced supercells: 2 s on 4 vCPUs (AMD EPYC).", "r²SCAN single point, 62 runs: from 8 s (66 atoms, 6 k-points) to 28 s (110 atoms, 2×2×2 k-mesh) on 16 vCPUs (AMD EPYC), summing to 15 min.", "r²SCAN single point, 6 runs (66 atoms, 4 k-points): 20 to 26 s each on 4 vCPUs (AMD EPYC), summing to 2.2 min.", "r²SCAN DFPT permittivity and Born charges with their ground state (22 atoms, 48 k-points, further k-points of its own for the field's response): 3 s on one H100 GPU.", "phono3py and FourPhonon, phonon Boltzmann transport with three-phonon scattering and randomly sampled four-phonon processes, after a fit of force constants to given forces (22 atoms, 378 three-phonon q-points): 3.9 min on 16 vCPUs (AMD EPYC).", "Together these used 5.3 vCPU-hours and 3 s of an H100."]}}